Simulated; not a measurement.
{"series": "Guests making the same hops into vacancies of amorphous Ru₅₀Ta₅₀, in which only the guest changes", "guest": "Bi", "host": "amorphous Ru₅₀Ta₅₀", "what": "One Bi atom on a site of Ru or Ta, hopping into a vacancy of that site's element beside it. A real glass needn't diffuse by vacancies, which can close up, above all when it's warm.", "method": "Plane-wave PAW DFT in our DFT code, in neutral cells at the host's own lattice, with a Gaussian smearing of 0.1 eV and no vibrational terms. r²SCAN relaxed the atoms to about 0.025 eV/Å, and ran climbing-image elastic bands to 0.06, at the one k-point (¼, ¼, ¼) and without the program's default test that a top has only one unstable direction. Its energies are single points with a search for lower electronic states, on a shifted 2×2×2 mesh, with a smooth cutoff centred on 510 eV, and are extrapolated to no smearing. PBEsol and RPBE have the same structures, scaled to the host's volume in that functional, with no relaxation or search of their own, so a very low barrier can come out negative. They start from r²SCAN's state, or for a foreign guest from V to Ni afresh, with a moment on it.", "search": "The learned potential PET-MAD-S 1.6 tried 24 random vacancies, each with up to three of its nearest like atoms. 15 stayed open at both ends of a hop with a barrier, and each took its easiest such hop. r²SCAN ran 12 of them for the host's own atom, and these are among those that it confirmed. So they aren't a fair sample of all its sites, and probably favour that atom over a guest. A guest starts from that atom's band. The potential also relaxed three bowed paths for it, and r²SCAN ran the lowest that went another way, if that was about as low. Other neighbours' hops, and the vacancy's way back round the guest, weren't tried.", "definitions": "The substitution energy is that of exchanging a host atom for the guest, with both elements as reservoirs. It and the binding count from any lower state to which the host relaxed once its atom was put back (host_settled_by_eV). A vacancy's formation energy is against its own element too. The binding is positive where the guest makes the vacancy cheaper to form. The barrier is the path's top over its start. The activation over the host's own atom is the guest's barrier, less that atom's on the same hop and less the binding. An element's reference is its crystal, relaxed in each functional: rhombohedral Bi; hexagonal close-packed Ru; body-centred cubic Ta. A rate is (kT/h) exp(−barrier/kT), with that prefactor assumed, for a guest that is already at the start. It ignores the hop back, and so is no rate of diffusion. Neighbours lie within 0.45 Å of the sum of the two covalent radii. Charges and volumes are Bader's, and are null where the program warned of unstable basins at or beside the guest, and for Be, whose charges proved erratic. Moments are Hirshfeld's, and in a host that is otherwise no magnet a small one on the cell alone may be an artefact. atoms_near lists those within 3.6 Å of the guest, by their x, y and z from it in Å. band is at the one k-point, and gives each image's distance of the guest from its start in Å, and its energy in eV. Of the other bands, an unfinished one was usually stopped as too high, so its top is no saddle, and one to no well ends under 0.05 eV below its top. band's_warnings are the program's own codes. estimated_change_at_a_relaxed_volume_eV comes from the pressures and the bulk modulus, and isn't included in any value.", "lab_check": "This missed its check. In 14 cases in glasses of metals alone, changes between guests in the main method's mean activation over the host's own atom were set against those in measured activation energies of diffusion (Hahn et al., 1987; Dörner and Mehrer, 1991; Sharma et al., 1994; Faupel et al., 2003). They were off by a mean of 0.28 eV, or 99% of their measured size, and 3 of the 6 over 0.3 eV had the right sign. No barrier, binding, substitution energy or vacancy's energy was checked by itself.", "known_errors": "Sites differ, and one guest's barriers in one host scatter by a median 60% of their mean. A missed path leaves a barrier too high. Twice as many bowed paths from another seed moved 48 barriers by a mean of 0.000 eV (0.0% of their mean size). Going from the one k-point to the mesh moved 1309 barriers of voids and vacancies by a mean of 0.05 eV (5% of their mean size), and a 3×3×3 mesh then moved 16 voids' barriers by a mean of 0.02 eV (1% of their mean size). VASP's r²SCAN, on the same structures, differed from 23 barriers by a mean of 0.005 eV (0.5% of their mean size). The test of a top's order left 13 voids' barriers unchanged, 12 of them in metallic glasses. Three more, in trial cells of nitrides, gave no comparison, as the repeat found a lower start. No larger cell was tried.", "the_host": {"cells": "3 periodic cells with no surface, chosen from four or five for a low energy and no strong Bragg peak, though so small a cell can be partly ordered or demixed. Learned potentials quenched them from the melt (NEP89, under 1 GPa, at about 9 K/ps; PET-MAD-S 1.6 at about 60 and 70 K/ps). The learned PET-MAD-S 1.6 annealed each briefly and kept whichever of 550 or more local disturbances, swaps of unlike atoms among them, lowered it, and r²SCAN relaxed it to about zero stress. Such a glass can still settle further, and a deposited film can be more porous, less pure or crystalline.", "atoms_in_a_cell": {"Ru": 50, "Ta": 50}, "in_r²SCAN_without_spin": {"density_g_cm3": 14.5, "one_cell's_rough_bulk_modulus_GPa": 250, "states_at_the_Fermi_level_per_eV_and_atom": 0.72, "mean_Bader_charges_e": {"Ru": -1.0, "Ta": 1.0}}}, "over_the_hops": {"on_Ru_sites": {"substitution_energy_eV": {"count": 2, "mean": {"r²SCAN": 2.1, "PBEsol": 1.91, "RPBE": 2.1}, "r²SCAN's_range": [1.77, 2.42], "r²SCAN's_standard_error": 0.33, "methods'_agreement_beyond_0.05_eV": {"on_each_member's_sign": {"agree": 2, "disagree": 0}, "on_each_pair's_order": {"agree": 1, "disagree": 0}}}, "binding_to_the_vacancy_eV": {"count": 1, "mean": {"r²SCAN": 0.48, "PBEsol": 0.44, "RPBE": 0.41}, "methods'_agreement_beyond_0.05_eV": {"on_each_member's_sign": {"agree": 1, "disagree": 0}}}, "barrier_eV": {"count": 1, "mean": {"r²SCAN": 0.53, "PBEsol": 0.49, "RPBE": 0.44}, "methods'_agreement_beyond_0.05_eV": {"on_each_member's_sign": {"agree": 1, "disagree": 0}}}, "activation_over_the_host's_own_atom_eV": {"count": 1, "mean": {"r²SCAN": -1.15, "PBEsol": -1.03, "RPBE": -1.01}, "methods'_agreement_beyond_0.05_eV": {"on_each_member's_sign": {"agree": 1, "disagree": 0}}}}, "on_Ta_sites": {"substitution_energy_eV": {"count": 2, "mean": {"r²SCAN": 1.93, "PBEsol": 1.74, "RPBE": 1.89}, "r²SCAN's_range": [1.75, 2.11], "r²SCAN's_standard_error": 0.18, "methods'_agreement_beyond_0.05_eV": {"on_each_member's_sign": {"agree": 2, "disagree": 0}, "on_each_pair's_order": {"agree": 1, "disagree": 0}}}, "binding_to_the_vacancy_eV": {"count": 2, "mean": {"r²SCAN": 0.41, "PBEsol": 0.36, "RPBE": 0.39}, "r²SCAN's_range": [0.34, 0.49], "r²SCAN's_standard_error": 0.07, "methods'_agreement_beyond_0.05_eV": {"on_each_member's_sign": {"agree": 2, "disagree": 0}, "on_each_pair's_order": {"agree": 1, "disagree": 0}}}, "barrier_eV": {"count": 2, "mean": {"r²SCAN": 0.2, "PBEsol": 0.1, "RPBE": 0.17}, "r²SCAN's_range": [0.11, 0.28], "r²SCAN's_standard_error": 0.09, "methods'_agreement_beyond_0.05_eV": {"on_each_member's_sign": {"agree": 1, "disagree": 0, "too_close_to_tell": 1}, "on_each_pair's_order": {"agree": 1, "disagree": 0}}}, "activation_over_the_host's_own_atom_eV": {"count": 2, "mean": {"r²SCAN": -1.05, "PBEsol": -1.0, "RPBE": -0.99}, "r²SCAN's_range": [-1.38, -0.72], "r²SCAN's_standard_error": 0.33, "methods'_agreement_beyond_0.05_eV": {"on_each_member's_sign": {"agree": 2, "disagree": 0}, "on_each_pair's_order": {"agree": 1, "disagree": 0}}}}}, "hops": [{"hop": 1, "cell": 1, "between_sites_of": "Ru", "no_barrier": "From both sites the guest relaxed to within 1 Å of one place, so it makes no hop between them.", "no_binding": "The guest's places with and without the vacancy are 2.5 Å apart, so the difference between two sites would count as binding.", "doubts": ["At the start, the guest lies over 1 Å from its place in the hop of the host's own atom."], "substitution_energy_eV": {"r²SCAN": 2.42, "PBEsol": 2.28, "RPBE": 2.44}, "barrier_of_the_host's_own_atom_eV": {"r²SCAN": 0.21, "PBEsol": 0.24, "RPBE": 0.19}, "vacancy's_formation_energy_with_no_guest_eV": {"r²SCAN": 2.15, "PBEsol": 2.3, "RPBE": 2.03}, "in_r²SCAN": {"with_no_vacancy": {"distance_from_the_site_Å": 0.1, "neighbours": {"Ru": {"count": 6, "shortest_Å": 2.64, "mean_Å": 2.81}, "Ta": {"count": 6, "shortest_Å": 2.79, "mean_Å": 2.94}}, "charge_e": -0.24, "volume_Å³": 19.3, "moment_μB": 0.0}, "at_the_start": {"neighbours": {"Ru": {"count": 5, "shortest_Å": 2.72, "mean_Å": 2.98}, "Ta": {"count": 6, "shortest_Å": 2.78, "mean_Å": 2.96}}, "charge_e": -0.45, "volume_Å³": 22.6, "moment_μB": 0.0, "atoms_near": "Ru -0.31 -2.70 0.16; Ta 0.83 0.82 -2.52; Ru -0.41 2.38 1.41; Ta -1.51 -0.94 -2.17; Ru 1.57 2.28 -0.56; Ta -1.23 -0.51 2.50; Ta 1.80 0.88 2.03; Ta 1.56 -2.17 -1.73; Ru -3.15 -0.82 -0.24; Ru -2.56 1.83 -0.93; Ta 3.22 0.28 -0.65"}}}, {"hop": 2, "cell": 1, "between_sites_of": "Ta", "barrier_eV": {"r²SCAN": 0.11, "PBEsol": 0.04, "RPBE": 0.11}, "end_over_start_eV": {"r²SCAN": -0.81, "PBEsol": -0.77, "RPBE": -0.72}, "substitution_energy_eV": {"r²SCAN": 1.75, "PBEsol": 1.57, "RPBE": 1.73}, "binding_to_the_vacancy_eV": {"r²SCAN": 0.34, "PBEsol": 0.27, "RPBE": 0.3}, "activation_over_the_host's_own_atom_eV": {"r²SCAN": -0.72, "PBEsol": -0.69, "RPBE": -0.67}, "barrier_of_the_host's_own_atom_eV": {"r²SCAN": 0.49, "PBEsol": 0.47, "RPBE": 0.48}, "vacancy's_formation_energy_with_no_guest_eV": {"r²SCAN": 2.5, "PBEsol": 2.61, "RPBE": 2.3}, "barrier_in_VASP_on_the_same_structures_eV": {"r²SCAN": 0.11}, "log10_of_the_hop's_rate_per_s": {"100 °C": {"r²SCAN": 11.4, "PBEsol": 12.4, "RPBE": 11.4, "spread": 1.0}, "400 °C": {"r²SCAN": 12.3, "PBEsol": 12.9, "RPBE": 12.3, "spread": 0.6}}, "in_r²SCAN": {"with_no_vacancy": {"distance_from_the_site_Å": 0.2, "neighbours": {"Ru": {"count": 5, "shortest_Å": 2.76, "mean_Å": 2.89}, "Ta": {"count": 7, "shortest_Å": 2.77, "mean_Å": 3.07}}, "charge_e": -0.31, "volume_Å³": 21.3, "moment_μB": 0.0}, "at_the_start": {"neighbours": {"Ru": {"count": 7, "shortest_Å": 2.73, "mean_Å": 2.96}, "Ta": {"count": 6, "shortest_Å": 2.79, "mean_Å": 3.09}}, "charge_e": -0.17, "volume_Å³": 21.5, "moment_μB": 0.0, "atoms_near": "Ru 1.30 -2.39 -0.20; Ta 1.67 -0.45 -2.19; Ta -1.45 0.88 2.23; Ru -1.96 2.03 -0.34; Ru -2.84 -0.54 0.02; Ru 0.14 -1.33 2.59; Ru 2.18 1.93 0.26; Ru -1.16 -2.13 -1.93; Ta 0.21 2.34 -2.07; Ta -1.27 -2.72 0.88; Ta -1.81 0.21 -2.73; Ru 3.33 -0.29 -0.22; Ta 0.16 3.33 0.55"}, "at_the_top": {"neighbours": {"Ru": {"count": 5, "shortest_Å": 2.64, "mean_Å": 2.75}, "Ta": {"count": 5, "shortest_Å": 2.85, "mean_Å": 3.24}}, "charge_e": 0.03, "volume_Å³": 22.0, "moment_μB": 0.0, "atoms_near": "Ru -0.60 -1.76 1.88; Ru 2.48 -0.29 -1.07; Ru 1.42 2.24 -0.67; Ru 0.41 -2.59 -0.98; Ta -2.42 0.77 1.29; Ru 0.23 1.98 2.07; Ta 0.50 -0.59 -2.86; Ta -0.83 3.17 -0.03; Ta -2.10 -2.76 0.06; Ru -2.73 1.84 -1.15"}, "moving_most_across_the_top": "the guest", "at_the_end": {"neighbours": {"Ru": {"count": 7, "shortest_Å": 2.63, "mean_Å": 2.9}, "Ta": {"count": 5, "shortest_Å": 2.98, "mean_Å": 3.22}}, "charge_e": 0.04, "volume_Å³": 21.3, "moment_μB": 0.0}, "jump_Å": 2.83, "neighbours_left_behind": 9, "other_atoms_that_moved_over_1_Å": [], "band": [[0.0, 0.0], [0.1, 0.06], [0.3, 0.08], [0.8, 0.13], [1.1, 0.17], [1.5, 0.13], [2.0, -0.19], [2.6, -0.61], [2.8, -0.74]], "moved_with_spin": false, "rise_in_the_cell's_pressure_from_start_to_top_GPa": -0.3, "estimated_change_at_a_relaxed_volume_eV": {"barrier": 0.0}}}, {"hop": 3, "cell": 2, "between_sites_of": "Ru", "barrier_eV": {"r²SCAN": 0.53, "PBEsol": 0.49, "RPBE": 0.44}, "end_over_start_eV": {"r²SCAN": 0.13, "PBEsol": 0.14, "RPBE": 0.09}, "substitution_energy_eV": {"r²SCAN": 1.77, "PBEsol": 1.54, "RPBE": 1.76}, "binding_to_the_vacancy_eV": {"r²SCAN": 0.48, "PBEsol": 0.44, "RPBE": 0.41}, "activation_over_the_host's_own_atom_eV": {"r²SCAN": -1.15, "PBEsol": -1.03, "RPBE": -1.01}, "barrier_of_the_host's_own_atom_eV": {"r²SCAN": 1.19, "PBEsol": 1.08, "RPBE": 1.04}, "vacancy's_formation_energy_with_no_guest_eV": {"r²SCAN": 2.29, "PBEsol": 2.21, "RPBE": 2.06}, "log10_of_the_hop's_rate_per_s": {"100 °C": {"r²SCAN": 5.7, "PBEsol": 6.3, "RPBE": 6.9, "spread": 1.2}, "400 °C": {"r²SCAN": 9.2, "PBEsol": 9.5, "RPBE": 9.8, "spread": 0.6}}, "in_r²SCAN": {"with_no_vacancy": {"distance_from_the_site_Å": 0.2, "neighbours": {"Ru": {"count": 5, "shortest_Å": 2.74, "mean_Å": 2.82}, "Ta": {"count": 7, "shortest_Å": 2.84, "mean_Å": 3.01}}, "charge_e": -0.37, "volume_Å³": 20.8, "moment_μB": 0.0}, "at_the_start": {"neighbours": {"Ru": {"count": 4, "shortest_Å": 2.7, "mean_Å": 2.79}, "Ta": {"count": 7, "shortest_Å": 2.82, "mean_Å": 3.02}}, "charge_e": -0.39, "volume_Å³": 22.3, "moment_μB": 0.0, "atoms_near": "Ru -1.05 -0.92 -2.31; Ru 1.62 -1.68 1.49; Ru -0.25 0.21 2.75; Ta 2.32 1.25 1.02; Ta -0.03 2.91 -0.17; Ru -2.12 1.54 -1.30; Ta 0.35 -2.80 -0.79; Ta -2.84 -0.90 -0.30; Ta 0.67 1.30 -2.67; Ta -2.32 1.71 1.32; Ta -1.11 -2.43 1.82"}, "at_the_top": {"neighbours": {"Ru": {"count": 4, "shortest_Å": 2.65, "mean_Å": 2.93}, "Ta": {"count": 5, "shortest_Å": 2.78, "mean_Å": 3.02}}, "charge_e": -0.2, "volume_Å³": 23.1, "moment_μB": 0.0, "atoms_near": "Ru 0.73 -1.54 2.03; Ru -2.09 -0.64 -1.57; Ta 1.41 1.38 1.96; Ta -0.49 1.65 -2.21; Ta -0.45 -2.85 -0.22; Ru 1.59 2.52 -0.59; Ta -1.00 2.96 0.59; Ru -1.14 0.41 3.10; Ru 0.02 -2.09 -2.68; Ta 2.40 -2.47 -0.33; Ru -3.05 1.76 -0.54"}, "moving_most_across_the_top": "the guest", "at_the_end": {"neighbours": {"Ru": {"count": 4, "shortest_Å": 2.78, "mean_Å": 2.89}, "Ta": {"count": 7, "shortest_Å": 2.84, "mean_Å": 3.07}}, "charge_e": -0.31, "volume_Å³": 22.9, "moment_μB": 0.0}, "jump_Å": 2.27, "neighbours_left_behind": 6, "other_atoms_that_moved_over_1_Å": [], "band": [[0.0, 0.0], [0.1, 0.0], [0.1, 0.02], [0.1, 0.04], [0.2, 0.06], [0.4, 0.17], [0.8, 0.36], [1.2, 0.46], [1.7, 0.33], [2.1, 0.11], [2.3, 0.07]], "moved_with_spin": false, "rise_in_the_cell's_pressure_from_start_to_top_GPa": 0.15, "estimated_change_at_a_relaxed_volume_eV": {"barrier": 0.0}}, "notes_on_the_results": {"doubts": ["At the end, a host atom lies over 1 Å from its place in the hop of the host's own atom."]}}, {"hop": 4, "cell": 3, "between_sites_of": "Ta", "barrier_eV": {"r²SCAN": 0.28, "PBEsol": 0.16, "RPBE": 0.24}, "end_over_start_eV": {"r²SCAN": -0.62, "PBEsol": -0.74, "RPBE": -0.55}, "substitution_energy_eV": {"r²SCAN": 2.11, "PBEsol": 1.91, "RPBE": 2.05}, "binding_to_the_vacancy_eV": {"r²SCAN": 0.49, "PBEsol": 0.46, "RPBE": 0.47}, "activation_over_the_host's_own_atom_eV": {"r²SCAN": -1.38, "PBEsol": -1.31, "RPBE": -1.31}, "barrier_of_the_host's_own_atom_eV": {"r²SCAN": 1.18, "PBEsol": 1.02, "RPBE": 1.07}, "vacancy's_formation_energy_with_no_guest_eV": {"r²SCAN": 3.33, "PBEsol": 3.53, "RPBE": 3.11}, "log10_of_the_hop's_rate_per_s": {"100 °C": {"r²SCAN": 9.0, "PBEsol": 10.7, "RPBE": 9.7, "spread": 1.7}, "400 °C": {"r²SCAN": 11.0, "PBEsol": 11.9, "RPBE": 11.4, "spread": 0.9}}, "in_r²SCAN": {"with_no_vacancy": {"distance_from_the_site_Å": 0.1, "neighbours": {"Ru": {"count": 8, "shortest_Å": 2.72, "mean_Å": 2.9}, "Ta": {"count": 6, "shortest_Å": 2.88, "mean_Å": 3.24}}, "charge_e": 0.11, "volume_Å³": 19.8, "moment_μB": 0.0}, "at_the_start": {"neighbours": {"Ru": {"count": 9, "shortest_Å": 2.73, "mean_Å": 2.96}, "Ta": {"count": 5, "shortest_Å": 2.86, "mean_Å": 3.28}}, "charge_e": 0.1, "volume_Å³": 20.9, "moment_μB": 0.0, "atoms_near": "Ru -2.58 0.22 0.89; Ru -1.97 -0.75 -1.77; Ru 1.24 0.51 -2.44; Ru -1.25 2.56 0.02; Ta 1.67 -0.07 2.32; Ru 1.10 -2.44 1.00; Ru 0.98 -2.12 -1.84; Ru -0.86 1.46 2.61; Ta 3.01 -1.03 -0.51; Ru 2.89 1.47 -0.09; Ru -1.33 -1.51 2.68; Ta 1.04 2.74 1.64; Ta -1.29 1.73 -2.58; Ta 1.24 3.04 -1.44"}, "at_the_top": {"neighbours": {"Ru": {"count": 6, "shortest_Å": 2.59, "mean_Å": 2.74}, "Ta": {"count": 4, "shortest_Å": 3.28, "mean_Å": 3.44}}, "charge_e": 0.21, "volume_Å³": 22.0, "moment_μB": 0.0, "atoms_near": "Ru 2.07 -1.31 0.85; Ru -1.93 1.56 0.79; Ru -1.33 0.77 -2.13; Ru -0.68 -0.24 2.66; Ru 1.70 -0.86 -2.01; Ru 1.50 1.87 -1.93; Ta 2.26 1.19 2.05; Ta 1.19 -3.16 -0.77; Ta -0.32 -1.97 -2.85; Ru -0.37 3.47 -0.27; Ta -3.46 0.04 -0.77"}, "moving_most_across_the_top": "the guest", "at_the_end": {"neighbours": {"Ru": {"count": 8, "shortest_Å": 2.71, "mean_Å": 2.92}, "Ta": {"count": 5, "shortest_Å": 3.03, "mean_Å": 3.24}}, "charge_e": 0.15, "volume_Å³": 20.5, "moment_μB": 0.0}, "jump_Å": 2.93, "neighbours_left_behind": 9, "other_atoms_that_moved_over_1_Å": [], "band": [[0.0, 0.0], [0.1, 0.03], [0.5, 0.12], [0.8, 0.2], [1.5, 0.4], [2.1, 0.15], [2.6, -0.29], [2.9, -0.41]], "moved_with_spin": false, "rise_in_the_cell's_pressure_from_start_to_top_GPa": -0.43, "estimated_change_at_a_relaxed_volume_eV": {"barrier": 0.0}}}], "run_times": ["r²SCAN relaxations and elastic bands in our DFT code, for a hop into a vacancy, 4 runs (99 atoms): 35 to 49 s each on one H200.", "searches for lower electronic states, and single points in r²SCAN, PBEsol and RPBE, in our DFT code, 7 runs (99 to 100 atoms): 46 to 170 s each on one H200.", "a search for paths on the learned potential PET-MAD-S 1.6, 4 runs (99 atoms): 63 to 402 s each on 4 vCPUs (Intel Xeon).", "r²SCAN relaxations and elastic bands in our DFT code, for a hop into a vacancy, 4 runs (99 atoms): 21 to 84 s each on one H100.", "searches for lower electronic states, and single points in r²SCAN, PBEsol and RPBE, in our DFT code, 8 runs (99 to 100 atoms): 60 to 181 s each on one H100.", "r²SCAN relaxations in our DFT code, of a guest on the host's site, 4 runs (100 atoms): 563 to 1,136 s each on 8 vCPUs (Intel Xeon).", "r²SCAN relaxation of an element's crystal in our DFT code, 3 runs (1 to 2 atoms): 11 to 18 s each on 8 vCPUs (AMD EPYC).", "PBEsol relaxation of an element's crystal in our DFT code, 3 runs (1 to 2 atoms): 8 to 12 s each on 8 vCPUs (AMD EPYC).", "RPBE relaxation of an element's crystal in our DFT code, 3 runs (1 to 2 atoms): 8 to 13 s each on 8 vCPUs (AMD EPYC)."]}